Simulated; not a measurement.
{"formula": "Mn3Rh", "space_group": "Pm-3m", "property": "plasma frequency and Fermi velocity", "method": {"name": "r²SCAN", "program": "The DFT code and BoltzTraP2 26.3.1", "known_error": "In our tests on 28 metals, its plasma frequencies missed the measured ones by 13% in the median and were mostly too high, most of all in the magnets Fe and FeSn, at 1.7 and 2.6 times the measured."}, "notes": ["BoltzTraP2 interpolated the bands from 322 irreducible k-points. The sums over the Fermi surface are at 300 K, without spin–orbit coupling, averaged over magnetic domains. The plasma frequency is Drude's, unscreened. All electrons are taken to have one mean free path λ, which isn't calculated. Correlations that make electrons heavier are left out.", "These are the figures of the magnetic order that is given, and can change much with that order.", "The remaining notes are on the crystal's structure and ground state.", "r²SCAN can give a metal moments that are too large, or that the real one lacks, and can choose the wrong order.", "r²SCAN's large moments on Mn made several metals' volumes over 5% too large in our tests."], "caution": "The crystal's structure or ground state is in some doubt; see the notes after the results.", "structure": {"cell": {"a": 3.83}, "sites": [["Mn", "3c", 0, 0.5, 0.5], ["Rh", "1a", 0, 0, 0]], "relaxed_in": "r²SCAN", "starting_structure": "a measured one from the Crystallography Open Database"}, "values": {"plasma_frequency_eV": 3.83, "rms_fermi_velocity_1e5_m_per_s": 4.7, "resistivity_times_mean_free_path_1e-16_ohm_m2": 16.8, "spin_polarisation_of_current_percent": -49}, "ground_state": {"method": "r²SCAN", "program": "dft", "energy_above_hull_meV_per_atom": 0, "magnetic_order": "ferrimagnetic"}, "notes_on_the_results": {"notes": ["The mean plasma frequency is 1.94 eV for the majority spin and 3.30 eV for the minority spin, which add in squares. In these sums the two spins have 0.08 and 0.27 states per eV and atom, with root-mean-square velocities of 4.95 and 4.62 × 10⁵ m/s. With one relaxation time, the current's spin polarisation is 49%, in favour of the minority spin.", "The remaining notes are on the crystal's structure and ground state.", "A non-collinear magnetic order, of which none was calculated, is likely to be lower.", "In its magnetic order, a distortion strains the crystal by up to 2.4%, which is averaged out in the structure that is given."]}, "run_times": {"this_property": ["r²SCAN single point with band energies, 3 runs (4 atoms, 3,718 k-points, spin-polarised): from 9 s (bands at 135 k-points) to 10 s (bands at 320 k-points) on 16 vCPUs (AMD EPYC), summing to 28 s.", "BoltzTraP2, band interpolation and Boltzmann transport, 2 runs (4 atoms, 11 bands): 10 s (135 irreducible k-points) and 12 s (322 irreducible k-points) on 4 vCPUs (AMD EPYC).", "Together these used 8.9 vCPU-minutes."]}}